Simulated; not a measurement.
{"formula": "AgCu3Ni4O12", "space_group": "Im-3", "property": "magnetic ordering temperature, exchange couplings and magnons", "method": {"name": "r²SCAN linear response, with a classical Monte Carlo", "program": "The DFT code and UppASD 6.0.2"}, "notes": ["The spins are turned slightly, with all the electrons free to relax, and the energy is mapped on E = −Σ J e·e over pairs of unit vectors, so a positive J favours parallel spins.", "The response leaves out the U with which the crystal was relaxed.", "The Curie–Weiss temperature is much rougher than an ordering temperature, and can have the wrong sign where couplings compete.", "A coupling's neighbours are the number of such pairs that an atom of its first site has, on average.", "The remaining notes are on the crystal's structure and ground state.", "r²SCAN+U can choose the wrong magnetic order, or give one to a crystal that really has none."], "caution": "Some of these results are doubtful; see the notes after them.", "structure": {"cell": {"a": 7.187}, "sites": [["Ag", "2a", 0, 0, 0], ["Cu", "6b", 0, 0.5, 0.5], ["Ni", "8c", 0.25, 0.25, 0.25], ["O", "24g", 0, 0.1752, 0.313]], "relaxed_in": "r²SCAN+U (U = 3 eV on Cu and 2.4 eV on Ni)", "starting_structure": "a calculated one from the Open Quantum Materials Database"}, "values": {"curie_temperature_K": 396, "mean_field_temperature_K": 567, "curie_weiss_temperature_K": 567, "model_keeps_the_order": true, "magnon_bandwidth_meV": 1190, "spin_wave_stiffness_meV_Å2": 1130, "exchange_stiffness_pJ_per_m": 5.1, "mean_spins_with_what_they_induce_μB": {"Ni": 0.53}, "chief_couplings": [{"pair": "Ni–Ni", "distance_Å": 3.59, "neighbours": 6, "J_meV": 26.4}, {"pair": "Ni–Ni", "distance_Å": 5.08, "neighbours": 12, "J_meV": -1.0}, {"pair": "Ni–Ni", "distance_Å": 6.22, "neighbours": 2, "J_meV": 0.37}, {"pair": "Ni–Ni", "distance_Å": 6.22, "neighbours": 6, "J_meV": -0.16}]}, "ground_state": {"method": "r²SCAN+U", "program": "dft", "energy_above_hull_meV_per_atom": 134, "magnetic_order": "ferrimagnetic"}, "notes_on_the_results": {"notes": ["An oxide or a halide without a gap is often a false metal, whose couplings can be far from the real crystal's.", "In this calculation it is a metal. The moment on Ag (0.22 μB) counts as induced, and not as a spin. Induced moments are by Hirshfeld's partitioning.", "All of one atom's couplings add up to: Ni +147 meV. The model fades them out between 12 and 24 Å, and each sum is of the faded ones, though the chief couplings are given whole.", "In the model this order is stable against every small turn, so no spiral, canting or other order lies lower.", "Moments this small change their size as they turn, which the model leaves out, so the temperatures may be wrong by a factor of two or more.", "The magnons are from linear spin-wave theory without anisotropy. The higher magnons would be broadened by the electrons' spin flips. The model holds these small moments at a fixed size, so its magnons may be far off.", "The response is on a k-mesh of 512 points, with a smearing of 0.1 eV.", "A metal's distant couplings converge slowly. In our test on 142 metals of up to 16 atoms, by the force theorem, a k-mesh 1.5 times as fine, with the couplings faded out by 36 Å, changed the mean-field temperature by a median 1%. It changed those stiffnesses and magnon speeds that we would give as values by a median 3%, and one in ten by over 14%, and it reversed the order's stability against small turns in 9 of the metals.", "The remaining notes are on the crystal's structure and ground state.", "The crystal comes out as a metal with its U, which suits insulators: a U favours moments, and an order of charges or orbitals that would open a gap can be missed."]}, "run_times": {"this_property": ["r²SCAN single point (20 atoms, 5×5×5 k-mesh, spin-polarised, light settings): 32 s on 4 vCPUs (Intel Xeon).", "r²SCAN single point with exchange couplings (20 atoms, 8×8×8 k-mesh, spin-polarised): 7.7 min on 8 vCPUs (Intel Xeon).", "UppASD, classical Heisenberg Monte Carlo temperature scan with the model's ground state and spin waves (4 spins and 2,472 couplings per cell, supercells of some thousands of spins): 6.4 min on 2 vCPUs (AMD EPYC).", "Together these used 77 vCPU-minutes."]}}